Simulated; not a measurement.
{"formula": "ZnMn2O4", "space_group": "I4_1/amd", "property": "relaxed structure and ground state", "method": {"name": "r²SCAN+D4", "program": "dft", "in_general": "The crystal is relaxed with density functional theory in a plane-wave PAW code, using r²SCAN+D4, with spin. That is r²SCAN, a meta-GGA functional, with the D4 correction for dispersion forces. DFT starts from a learned potential's guess (PET-MAD or PET-OMat) where that lies near the starting structure, and from the starting structure too where the guess goes far. A few collinear magnetic orders are tried wherever a moment survives, and the relaxation keeps the starting symmetry unless such an order lowers it. All this is at 0 K, for perfectly ordered crystals, without zero-point energy, spin–orbit coupling or a Hubbard U. D4 adds an attraction between pairs of atoms, whose strength goes by their elements, their numbers of neighbours and their estimated charges, and a term for triples. For many elements the pairs' strength can change abruptly with the number of neighbours, which put steps of up to 40 meV per atom in the energies of their measured crystals as we scaled the cells. Such steps turned up with Be, Na, Mg, K, Ca, Cr, Mn, Fe, Co, Ni, Rb, Sr, Tc, Ru, Pd, In, Sn, Cs, Ba, Eu, Re, Os, Tl and Pb, though seldom with some of them. Smaller ones, of up to about 7 meV per atom, also turned up with some of the other elements, most often Mo and W."}, "notes": ["The dispersion term of r²SCAN+D4 can change abruptly with an atom's number of neighbours. As we scaled measured crystals' cells, this put steps of up to 36 meV per atom in the energies of some with Mn. We didn't check this crystal or its elements' references for such a step. One could make its cell and energy wrong."], "values": {"volume_Å3_per_atom": 10.97, "density_g_per_cm3": 5.17, "formation_energy_eV_per_atom": -2.044, "band_gap_eV": 1.44, "least_direct_gap_eV": 1.5, "magnetic_order": "antiferromagnetic", "net_spin_moment_μB_per_formula_unit": 0.0, "largest_atomic_spin_moment_μB": 3.24}, "structure": {"origin_choice": 2, "cell": {"a": 5.705, "c": 9.436}, "sites": [["Zn", "4a", 0, 0.75, 0.125], ["Mn", "8d", 0, 0, 0.5], ["O", "16h", 0, 0.025, 0.2523]], "relaxed_in": "r²SCAN+D4", "starting_structure": "a measured one from the Crystallography Open Database", "before_relaxation": {"space_group": "I4_1/amd", "origin_choice": 2, "cell": {"a": 5.722, "c": 9.236}, "sites": [["Zn", "4a", 0, 0.75, 0.125], ["Mn", "8d", 0, 0, 0.5], ["O", "16h", 0, 0.023, 0.261]]}}, "measured": ["Measured at an unlisted temperature: a = 5.722 Å and c = 9.236 Å (Annales de Chimie, page 301, 1972; COD 9012842). The relaxed volume is 1.6% larger. In the measured cell, the relaxed fractional coordinates put every atom within 0.09 Å of its measured place."], "notes_on_the_results": {"notes": ["Relaxed ZnMn₂O₄: space group I4_1/amd, 14 atoms in the primitive cell, 10.97 Å³ per atom, 5.17 g/cm³", "Neighbours: Zn has 4 O at 1.98 Å [ZnO₄ tetrahedron, angles 105 to 112°]. Mn has 6 O (4 at 1.92 and 2 at 2.34 Å) [MnO₆ octahedron, uneven bonds, angles 84 to 96°]. O has 3 Mn (2 at 1.92 and 1 at 2.34 Å) and 1 Zn at 1.98 Å. The shortest Mn–Mn distance is 2.85 Å, Zn–Mn 3.40 Å and Zn–Zn 3.70 Å.", "Formation energy: −2.044 eV per atom, from hcp Zn (space group P6_3/mmc), antiferromagnetic δ-Mn (space group Im-3m, not its usual form) and O₂ molecules.", "Magnetism: antiferromagnetic, with no net moment. Spins are opposed in all of the Mn–Mn pairs at 2.85 Å and in half at 3.10 Å. The spins form alternating (110) layers, 2.0 Å apart. The moments within atomic spheres, whose radii are about 0.4 of each atom's shortest bond and so grow with it, are Mn ±3.24, O ±0.05 μB.", "This is the lowest state found from eight collinear starts. On the structure relaxed from parallel spins, rougher runs with fewer k-points give the states these energies in meV per Mn, by the share of Mn–Mn pairs that are opposed: this order (all at 2.86 Å, half at 3.10 Å and all at 5.51 Å), −64; all at 2.86 Å, half at 3.10 Å and none at 5.51 Å, −62; half at 2.86 Å, 3/4 at 3.10 Å and half at 5.51 Å, −43; half at 2.86 Å, half at 3.10 Å and half at 5.51 Å, −37; parallel, 0. With each relaxed and with the full k-points, this state lies 65 meV per Mn below parallel spins. The list leaves out further states, from −34 up.", "This order strains the crystal by up to 0.3%, which is averaged out in the structure above.", "Band gap (r²SCAN+D4): 1.44 eV, indirect, from the zone-boundary point k = (0.5, 0.5, 0) to a point near k = (0.5, 0.5, 0.45). The least direct gap is 1.50 eV, at the zone-boundary point k = (0.5, 0.5, 0). Here k is in the reciprocal axes of the conventional cell."]}, "run_times": {"this_calculation": ["r²SCAN+D4 single point, 11 runs (spin-polarised): from 9 s (14 atoms, 75 k-points, light settings) to 30 s (28 atoms, 32 k-points, light settings) on 4 vCPUs, summing to 3.4 min.", "r²SCAN+D4 single point (14 atoms, 245 k-points, spin-polarised): 7 s on 16 vCPUs (Intel Xeon).", "r²SCAN+D4 relaxation, 2 runs (14 atoms, spin-polarised): 10 s (75 k-points, 7 steps) and 28 s (5×5×5 k-mesh, 6 steps) on 16 vCPUs (Intel Xeon).", "r²SCAN+D4 single point with band energies, 2 runs (14 atoms, 245 k-points, spin-polarised): 11 s (bands at 123 k-points) and 17 s (bands at 57 k-points) on 16 vCPUs.", "Together these used 33 vCPU-minutes."]}}